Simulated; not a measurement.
{"formula": "VCr5Mn6", "space_group": "Cmmm", "property": "electric field gradients and quadrupole couplings", "method": {"name": "r²SCAN", "program": "dft", "known_error": "In our tests on 74 crystals, none a known magnet or with a U, 83 quadrupole couplings lay typically 10% from the measured ones, but small ones can be far off, and in four salts with nearly degenerate d orbitals Fe's Mössbauer splittings were mostly 1.6 to 3 times too large."}, "notes": ["The gradients are for atoms at rest. Vzz is the tensor's principal value of largest size. A coupling is the size of eQVzz/h, for the isotope's tabulated quadrupole moment Q (Stone, IAEA, INDC(NDS)-0833, 2021). A site's number counts its element's sites in the structure's order.", "The gradients are those of the magnetic state, whose order, uneven filling of the orbitals or slight distortion can give a site a gradient or an asymmetry that the structure's symmetry forbids. Where it makes a site's atoms differ, the largest is given. An NQR line leaves out the hyperfine field of that order, which would split it.", "The remaining notes are on the crystal's structure and ground state.", "r²SCAN puts the magnetic metals Cr, Fe and Co too low in energy beside many of their compounds, so one that has been made can seem unstable, most of all where that element is among its competing phases.", "r²SCAN can give a metal moments that are too large, or that the real one lacks, and can choose the wrong order.", "r²SCAN's large moments on Cr or Mn made several metals' volumes over 5% too large in our tests."], "caution": "Some of these results are doubtful; see the notes after them.", "values": {"sites": {"V": {"Vzz_1e21_V_per_m2": -0.25, "asymmetry": 0.56, "Vzz_axis": "along c", "isotope": "51V", "quadrupole_coupling_size_MHz": 0.317, "highest_NQR_line_MHz": 0.066}, "Cr1": {"Vzz_1e21_V_per_m2": -1.22, "asymmetry": 0.1, "isotope": "53Cr", "quadrupole_coupling_size_MHz": 4.42, "highest_NQR_line_MHz": 2.21}, "Cr2": {"Vzz_1e21_V_per_m2": 0.67, "asymmetry": 0.13, "isotope": "53Cr", "quadrupole_coupling_size_MHz": 2.43, "highest_NQR_line_MHz": 1.22}, "Cr3": {"Vzz_1e21_V_per_m2": null}, "Mn1": {"Vzz_1e21_V_per_m2": -0.33, "asymmetry": 0.11, "isotope": "55Mn", "quadrupole_coupling_size_MHz": 2.61, "highest_NQR_line_MHz": 0.782}, "Mn2": {"Vzz_1e21_V_per_m2": 0.13, "asymmetry": 0.96, "isotope": "55Mn", "quadrupole_coupling_size_MHz": 1.07, "highest_NQR_line_MHz": 0.286}}}, "structure": {"cell": {"a": 4.289, "b": 12.87, "c": 6.093}, "sites": [["V", "2a", 0, 0, 0], ["Cr", "2d", 0, 0, 0.5], ["Cr", "4i", 0, 0.3319, 0], ["Cr", "4j", 0, 0.3333, 0.5], ["Mn", "4l", 0, 0.5, 0.2476], ["Mn", "8n", 0, 0.1657, 0.2488]], "relaxed_in": "r²SCAN", "starting_structure": "a calculated one from the Alexandria database"}, "ground_state": {"method": "r²SCAN", "program": "dft", "energy_above_hull_meV_per_atom": 2, "magnetic_order": "ferrimagnetic"}, "notes_on_the_results": {"notes": ["In 10²¹ V/m², Vzz comes out as −0.15 (asymmetry 0.44) at Cr3. That isn't given as a value, since it changes much with the k-points.", "At V, a coarser mesh of k-points changes the gradient by 13%.", "By Löwdin's projections, V's d orbitals hold 4.02 electrons, and dxy + dx²−y² − (dxz + dyz)/2 − dz² is 0.00, with z along the axis of Vzz. These counts move charge from anions to cations, so they compare only between sites with like neighbours, and to about 0.03 electron. A positive imbalance makes Vzz more positive, but uneven p orbitals, which aren't counted, often outweigh it.", "At Cr1, Cr2, Mn1 and Mn2, a coarser mesh of k-points may change the gradient by up to a quarter, or by 0.04 × 10²¹ V/m² where it is small.", "Where the asymmetry is near 1, Vzz's sign and axis say little."]}, "run_times": {"this_property": ["r²SCAN single point with electric field gradients, 2 runs (12 atoms, spin-polarised): 34 s (540 k-points) and 1.8 min (1,050 k-points) on 16 vCPUs.", "r²SCAN single point (12 atoms, 540 k-points, spin-polarised): 67 s on 16 vCPUs (Intel Xeon).", "Together these used 56 vCPU-minutes."]}}